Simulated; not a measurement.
{"formula": "CaAl4O7", "space_group": "C2/c", "property": "Seebeck coefficient against doping and temperature", "of": {"carriers": "holes"}, "method": {"name": "Boltzmann equation at a constant relaxation time, on HSE06's bands with spin–orbit coupling, as our own script fitted them to its levels and r²SCAN's", "program": "The DFT code and BoltzTraP2 26.3.1", "known_error": "In our only tests with gaps over 1 eV in r²SCAN, on three oxides and TiCoSb, whose gaps reach 2.2 eV, it fell short of all 14 measured coefficients, typically by a third."}, "notes": ["BoltzTraP2 interpolated the bands from 97 k-points that symmetry leaves distinct, and misses further points near the edges by about 2 meV.", "Each mass is that of one parabolic band with as many holes and the same conductivity or Seebeck coefficient.", "The values without an axis are for grains of all orientations side by side. In so low a symmetry the axes are the conductivity's principal ones, which are found anew at each doping and temperature.", "While one sign of carrier conducts, the coefficient depends on how the relaxation time changes with energy, and not on its length. The second set of values has scattering in proportion to the density of states, which in doped crystals missed measurements by more, nearly always falling short, and sometimes had the wrong sign.", "Doping only moves the Fermi level in the static crystal's bands, which is crude at 10²¹ per cm³. Phonon drag and polarons are left out, and whether the crystal can be so doped or so heated isn't calculated.", "The remaining notes are on the crystal's structure and ground state.", "A crystal with this formula and space group has been made, but this one began from another, predicted structure, and needn't have the same arrangement of atoms.", "The gap in r²SCAN is typically 20 to 30% too narrow, by our tests."], "caution": "Some of these results are doubtful; see the notes after them.", "values": {"net_doping_per_cm3": [1e+18, 1e+19, 1e+20, 1e+21], "seebeck_coefficient_microvolt_per_K": {"300 K": [738, 540, 345, 163], "600 K": [805, 607, 408, 210], "900 K": [838, 639, 441, 242]}, "seebeck_coefficient_with_scattering_by_density_of_states_microvolt_per_K": {"300 K": [613, 416, 224, 78], "600 K": [741, 542, 345, 159], "900 K": [798, 600, 402, 207]}, "seebeck_coefficient_by_axis_microvolt_per_K": {"best conducting": {"300 K": [720, 522, 327, 142], "600 K": [812, 613, 415, 216], "900 K": [837, 639, 440, 240]}, "second": {"300 K": [751, 553, 358, 177], "600 K": [788, 590, 392, 194], "900 K": [827, 629, 431, 234]}, "third": {"300 K": [752, 554, 359, 180], "600 K": [821, 623, 425, 226], "900 K": [854, 656, 457, 258]}}, "conductivity_over_relaxation_time_1e18_per_ohm_m_s": {"300 K": [0.0055, 0.055, 0.53, 4.5], "600 K": [0.0031, 0.031, 0.31, 2.8], "900 K": [0.0021, 0.021, 0.21, 1.9]}, "conductivity_over_relaxation_time_by_axis_1e18_per_ohm_m_s": {"best conducting": {"300 K": [0.0073, 0.073, 0.7, 5.5], "600 K": [0.0036, 0.036, 0.36, 3.3], "900 K": [0.0025, 0.025, 0.25, 2.3]}, "second": {"300 K": [0.0059, 0.059, 0.58, 5.0], "600 K": [0.0035, 0.035, 0.35, 3.1], "900 K": [0.0022, 0.022, 0.22, 2.0]}, "third": {"300 K": [0.0033, 0.033, 0.32, 2.8], "600 K": [0.0021, 0.021, 0.21, 2.0], "900 K": [0.0015, 0.015, 0.15, 1.5]}}, "fermi_level_below_the_valence_band_top_eV": {"300 K": [-0.15, -0.09, -0.03, 0.04], "600 K": [-0.38, -0.26, -0.14, -0.02], "900 K": [-0.63, -0.45, -0.27, -0.08]}, "conductivity_mass_in_electron_masses": {"300 K": [5.1, 5.1, 5.3, 6.3], "600 K": [9.1, 9.1, 9.2, 10], "900 K": [13, 14, 14, 15]}, "seebeck_mass_in_electron_masses": {"300 K": [6.6, 6.6, 6.7, 6.9], "600 K": [5.6, 5.6, 5.6, 5.2], "900 K": [4.8, 4.8, 4.8, 4.6]}, "highest_power_factor_over_relaxation_time_1e10_W_per_m_K2_s": {"300 K": 12, "600 K": 12, "900 K": 11}, "doping_at_that_power_factor_per_cm3": {"300 K": 8e+20, "600 K": 1e+21, "900 K": 1e+21}, "seebeck_coefficient_at_that_power_factor_microvolt_per_K": {"300 K": 178, "600 K": 210, "900 K": 242}, "gap_of_these_bands_eV": 6.17}, "structure": {"cell": {"a": 12.647, "b": 9.104, "c": 5.207, "beta": 98.29}, "sites": [["Ca", "4e", 0, 0.1456, 0.25], ["Al", "8f", 0.1099, 0.4414, 0.5077], ["Al", "8f", 0.1704, 0.0938, 0.7213], ["O", "4e", 0, 0.4954, 0.25], ["O", "8f", 0.1147, 0.041, -0.0057], ["O", "8f", 0.1167, 0.2557, 0.5839], ["O", "8f", 0.1908, 0.4416, 0.2343]], "relaxed_in": "r²SCAN", "starting_structure": "a calculated one from the Open Quantum Materials Database"}, "ground_state": {"method": "r²SCAN", "program": "dft", "energy_above_hull_meV_per_atom": 52, "magnetic_order": "none"}, "notes_on_the_results": {"notes": ["The holes are so heavy that they may hop rather than move in bands, which the calculation assumes.", "The bands are r²SCAN's, corrected by a fit to HSE06's own levels at 38 k-points. Near the edges the fit misses a point that is left out of it by about 2 meV, on average.", "The bands have a gap of 6.17 eV, against a gap of 5.10 eV in r²SCAN with spin–orbit coupling.", "Within 0.3 eV of their top, the valence bands have maxima at the zone-boundary point k = (1, 0, 0) (one valley), at a point near k = (0.12, 0, 0.31) (2 valleys, 0.03 eV lower), at a point near k = (0, 0.42, 0.5) (2 valleys, 0.06 eV lower), at Γ (one valley, 0.15 eV lower) and further off at other points. Here k is in the reciprocal axes of the conventional cell. Valleys with a barrier of under 15 meV between them count as one.", "The highest power factor is sought among the dopings of 10¹⁷ to 10²¹ per cm³ that give the coefficient the carriers' own sign, and leave the Fermi level within 0.5 eV of the gap. At 600 and 900 K it is still rising at one of those limits.", "The remaining notes are on the crystal's structure and ground state.", "Another structure of this formula, a measured one (COD 3500014) in space group C2/c too but with its atoms arranged differently, lies 49 meV per atom below the crystal."]}, "run_times": {"this_property": ["r²SCAN+SOC single point with band energies, 4 runs (24 atoms, 30 k-points): from 12 s (bands at 8 k-points) to 47 s (bands at 81 k-points) on 16 vCPUs (AMD EPYC), summing to 1.7 min.", "Gaussian-process model of a hybrid's correction to the bands, 3 runs: 1 to 2 s each on 4 vCPUs (Intel Xeon), summing to 5 s.", "HSE06+SOC single point with band energies, 2 runs (24 atoms, 18 k-points, light settings): 93 s (bands at 12 k-points) and 2.3 min (bands at 18 k-points) on 16 vCPUs (AMD EPYC).", "BoltzTraP2, band interpolation and Boltzmann transport (24 atoms, 16 bands, 97 irreducible k-points): 6 s on 4 vCPUs (Intel Xeon).", "BoltzTraP2, band interpolation and search for valleys (24 atoms, 16 bands, 97 irreducible k-points): 3 s on 4 vCPUs (Intel Xeon).", "Together these used 91 vCPU-minutes."]}}